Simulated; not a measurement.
{"material": "amorphous SiO₂/largely crystalline HfO₂ with an oxide layer of 50% Ba and 50% Pa", "family": "dipole layers between amorphous silica and largely crystalline hafnia", "design": {"dopant": "Ba", "codopant": "Pa", "share": 50}, "added_cations_1e14_per_cm2": {"Ba": 3.63, "Pa": 3.63}, "method": "Learned potentials made this structure. NEP89 quenched the two films, and PET-MAD relaxed them, and then, with every mass set to 25 u, melted the middle of the stack at 5000 K, held it at 3200 K for 4.5 ps, cooled it to 1400 K in 9 ps and then to 100 K, and relaxed it. r²SCAN at 500 eV (PAW, Γ point, dipole correction) then relaxed it for up to 12 steps, towards 0.12 eV/Å. Atoms tagged 0 stayed where the potentials put them, and those tagged 2 moved as one body. The undoped stacks' and crystalline oxides' values were calculated beforehand in the DFT code, with the same PAW files. A threshold shift is the vacuum step of a blank, which is the same stack with a layer of HfO₂, less this stack's.", "check_against_measurements": "This method missed its check: for six elements, differences between mean shifts were 0.32 V off, where 0.25 was allowed and predicting no change gives 0.44. That supports a large change's direction, and not its size. The other quantities are unchecked. No measured shift was compared for Ba. No measured shift was compared for Pa.", "limits": "There is no silicon channel, gate metal or fixed charge, and the layer was put at the interface by hand. The potentials have no explicit long-range electrostatics. PET-MAD's energies favour large dipoles more than r²SCAN's do, so it probably exaggerates differences between layers. The slab's free faces can set its gap. The melt's height is fixed by an assumed volume for each oxide, which the added thickness mostly repeats.", "note": "This is one small glass. Its step scatters from glass to glass by 0.6 to 1.2 V, depending on the layer, so only the mean of many is a prediction. A state's shares are as the DFT code divides it among the atoms, and another division would give other shares.", "zero_of_the_shifts": "The blank only adds HfO₂ to HfO₂, which should shift nothing, yet its vacuum step lies 0.26 ± 0.05 V from that of the stack with no layer, for an unknown cause. So the zero of these shifts is unsure by about that much, and those from the blank were mostly more negative than the measured ones.", "threshold_shift_of_all_cells_V": {"mean": -0.665, "standard_error": 0.073, "cells": 128, "mean_from_the_stack_with_no_layer": -0.401}, "r2SCAN": {"vacuum_step_hafnia_less_silica_eV": -1.464, "slab_gap_eV": 2.888, "highest_filled_state_shares": {"O": 0.94, "Si": 0.03, "Hf": 0.0, "Ba": 0.01, "Pa": 0.02}, "lowest_empty_state_shares": {"O": 0.12, "Si": 0.0, "Hf": 0.01, "Ba": 0.0, "Pa": 0.87}, "threshold_shift_V": -0.155, "largest_force_left_eV_per_angstrom": 0.103, "dopants": {"Ba": {"effective_coordination_number": 5.32, "oxygen_bond_angstrom": 2.706, "share_of_its_oxygens_on_Si": 0.76, "share_of_its_oxygens_on_Hf": 0.12}, "Pa": {"effective_coordination_number": 5.15, "oxygen_bond_angstrom": 2.161, "share_of_its_oxygens_on_Si": 0.45, "share_of_its_oxygens_on_Hf": 0.45}}, "Si_O_Si_bridges": 40, "oxygens_on_one_Si": 16, "O_O_bonds": 0}, "structure_from_the_learned_potentials": {"cell_angstrom": [10.5, 10.5, 30.0], "elements": "O O O O O O Si Si O Si Si O Si Si O O O Si O O O O O Si O Si O O O O O O Si O O Si Si Si O Si O O O O Si O O O Si O O Si Si Si O Si O O O Si O Si O O O Si O O O Si O O O Hf O Hf O O Hf O O O O O Hf Hf O O O O O O Hf O Hf O O O O Hf O O O O O O Hf Hf Hf Hf O O Hf O O O Hf Hf O O O Hf O O O Hf Hf Hf O Hf O O O Hf Hf O O Hf O O O O O Hf O O O Ba Pa O O Ba O Ba O O O Ba Pa O O O Pa O O Pa", "tags": "0100101101011100000011111000011001011101100101010000111000100011111111112112211222121222121121121111222111121211222221222121222221211211121121111111111111111111111111", "positions_angstrom": [[6.141, 8.973, 7.459], [10.295, 4.324, 12.091], [9.391, 1.949, 9.218], [10.166, 5.298, 6.412], [0.885, 7.654, 9.956], [6.963, 2.756, 8.571], [8.367, 3.196, 9.35], [1.177, 0.603, 14.17], [1.742, 6.793, 5.64], [4.315, 8.74, 10.65], [8.683, 5.002, 7.019], [8.651, 0.276, 11.304], [8.816, 3.801, 12.403], [1.859, 9.421, 16.597], [5.403, 3.307, 6.613], [3.148, 7.397, 7.817], [1.824, 9.548, 8.142], [3.17, 6.574, 6.413], [3.683, 3.306, 8.591], [4.172, 9.455, 9.208], [5.174, 9.564, 11.695], [7.456, 0.595, 14.496], [6.962, 5.535, 17.058], [3.218, 3.509, 10.098], [4.856, 7.271, 10.261], [0.199, 6.823, 6.163], [8.494, 9.266, 6.735], [4.538, 7.1, 5.684], [6.724, 8.22, 5.163], [3.522, 2.158, 10.995], [2.25, 3.581, 12.752], [7.877, 6.436, 6.797], [0.592, 8.653, 8.729], [1.658, 3.911, 10.291], [10.077, 9.801, 9.212], [9.019, 0.391, 9.769], [1.419, 7.652, 11.488], [8.134, 6.558, 17.562], [7.638, 0.006, 8.973], [6.478, 5.607, 12.687], [6.838, 7.917, 20.842], [3.407, 5.007, 6.664], [8.854, 4.558, 8.592], [1.783, 6.08, 11.899], [5.357, 8.448, 6.102], [7.976, 5.013, 13.025], [4.016, 9.436, 6.444], [5.117, 8.621, 16.088], [8.147, 7.855, 5.953], [7.968, 3.675, 6.333], [6.979, 1.038, 6.626], [7.304, 10.127, 7.446], [2.917, 2.062, 12.522], [5.213, 5.737, 10.084], [7.194, 7.917, 17.705], [4.506, 4.257, 7.58], [0.11, 7.644, 7.565], [5.345, 5.358, 8.493], [1.752, 5.022, 15.165], [3.329, 9.028, 7.892], [9.567, 7.525, 5.185], [6.842, 2.643, 6.961], [8.125, 3.338, 10.967], [10.082, 0.334, 14.073], [2.867, 8.438, 11.393], [8.86, 1.364, 14.581], [4.051, 4.762, 10.672], [2.13, 7.838, 16.426], [6.494, 5.493, 11.016], [1.331, 4.55, 11.761], [0.463, 8.267, 12.562], [1.842, 0.86, 12.695], [10.326, 3.685, 24.835], [3.495, 9.486, 19.435], [5.271, 2.941, 18.995], [10.325, 10.375, 23.309], [5.075, 9.257, 23.022], [6.832, 5.372, 21.166], [5.041, 6.77, 20.728], [5.074, 6.535, 22.823], [5.076, 4.005, 23.013], [6.823, 3.686, 24.832], [1.564, 3.607, 19.624], [8.575, 9.26, 23.017], [5.161, 1.537, 20.652], [6.825, 5.124, 23.303], [10.327, 6.491, 24.775], [10.323, 1.242, 24.786], [10.227, 2.788, 21.028], [1.574, 9.255, 23.018], [10.213, 5.496, 21.209], [3.299, 5.448, 20.923], [1.574, 7.783, 24.406], [0.443, 9.935, 17.21], [3.518, 4.063, 19.126], [8.576, 4.01, 23.02], [10.28, 0.224, 21.174], [3.323, 0.214, 21.039], [9.368, 1.846, 16.056], [6.998, 9.34, 19.416], [5.082, 1.284, 22.825], [8.575, 6.538, 22.82], [3.322, 8.931, 24.837], [6.873, 0.113, 21.158], [8.855, 8.407, 19.338], [10.448, 8.071, 21.116], [6.838, 4.177, 19.515], [1.575, 2.536, 24.411], [8.729, 7.0, 20.811], [5.074, 7.784, 24.409], [3.491, 2.689, 20.79], [0.852, 6.121, 19.035], [10.327, 5.122, 23.303], [3.325, 6.489, 24.778], [1.579, 6.532, 22.82], [10.323, 8.933, 24.834], [3.325, 10.37, 23.308], [10.409, 9.665, 19.432], [6.824, 6.492, 24.778], [6.825, 8.934, 24.835], [8.576, 1.29, 22.826], [1.574, 1.897, 20.82], [1.577, 4.003, 23.016], [1.084, 0.971, 19.128], [3.326, 3.683, 24.834], [3.326, 5.121, 23.304], [8.574, 7.788, 24.405], [5.076, 2.538, 24.408], [3.327, 1.241, 24.778], [8.568, 1.591, 20.698], [1.571, 1.283, 22.828], [6.352, 7.093, 13.216], [3.077, 10.085, 17.468], [6.825, 10.376, 23.31], [10.208, 4.317, 19.557], [3.414, 7.998, 20.973], [1.661, 8.636, 19.312], [8.575, 2.537, 24.412], [6.823, 2.698, 20.974], [4.987, 8.134, 19.044], [6.829, 1.243, 24.786], [8.47, 5.802, 19.074], [5.057, 3.33, 15.987], [1.613, 7.01, 20.721], [8.506, 0.33, 19.104], [8.556, 3.142, 19.178], [2.673, 2.742, 17.489], [8.565, 8.707, 13.009], [3.833, 4.111, 14.746], [1.459, 1.953, 15.032], [4.075, 1.954, 13.627], [4.024, 8.264, 13.806], [8.8, 2.568, 13.437], [5.409, 0.858, 16.437], [0.054, 4.067, 17.478], [5.309, 0.172, 19.101], [4.365, 6.141, 15.218], [6.314, 1.311, 11.999], [5.118, 6.889, 17.052], [9.486, 6.698, 16.717], [5.225, 5.499, 19.139], [5.352, 4.553, 13.219], [0.796, 2.037, 17.096], [3.166, 5.454, 17.633], [1.966, 9.933, 14.999], [1.12, 5.943, 16.858]]}, "structure_after_r2SCAN": {"cell_angstrom": [10.5, 10.5, 30.0], "elements": "O O O O O O Si Si O Si Si O Si Si O O O Si O O O O O Si O Si O O O O O O Si O O Si Si Si O Si O O O O Si O O O Si O O Si Si Si O Si O O O Si O Si O O O Si O O O Si O O O Hf O Hf O O Hf O O O O O Hf Hf O O O O O O Hf O Hf O O O O Hf O O O O O O Hf Hf Hf Hf O O Hf O O O Hf Hf O O O Hf O O O Hf Hf Hf O Hf O O O Hf Hf O O Hf O O O O O Hf O O O Ba Pa O O Ba O Ba O O O Ba Pa O O O Pa O O Pa", "tags": "0100101101011100000011111000011001011101100101010000111000100011111111112112211222121222121121121111222111121211222221222121222221211211121121111111111111111111111111", "positions_angstrom": [[6.141, 8.973, 7.459], [10.357, 4.411, 12.11], [9.391, 1.949, 9.218], [10.166, 5.298, 6.412], [0.891, 7.676, 9.975], [6.963, 2.756, 8.571], [8.372, 3.199, 9.343], [1.327, 0.734, 14.204], [1.742, 6.793, 5.64], [4.333, 8.782, 10.659], [8.683, 5.002, 7.019], [8.676, 0.304, 11.305], [8.869, 3.883, 12.378], [1.984, 9.704, 16.618], [5.403, 3.307, 6.613], [3.148, 7.397, 7.817], [1.824, 9.548, 8.142], [3.17, 6.574, 6.413], [3.683, 3.306, 8.591], [4.172, 9.455, 9.208], [5.178, 9.632, 11.702], [7.624, 0.692, 14.562], [7.07, 5.751, 17.224], [3.267, 3.536, 10.107], [4.868, 7.303, 10.289], [0.199, 6.823, 6.163], [8.494, 9.266, 6.735], [4.538, 7.1, 5.684], [6.724, 8.22, 5.163], [3.62, 2.219, 11.028], [2.342, 3.671, 12.807], [7.877, 6.436, 6.797], [0.592, 8.653, 8.729], [1.706, 3.917, 10.335], [10.077, 9.801, 9.212], [9.025, 0.393, 9.762], [1.455, 7.688, 11.499], [8.232, 6.849, 17.601], [7.638, 0.006, 8.973], [6.542, 5.728, 12.65], [6.938, 8.311, 20.844], [3.407, 5.007, 6.664], [8.854, 4.558, 8.592], [1.865, 6.126, 11.888], [5.357, 8.448, 6.102], [8.008, 5.073, 13.015], [4.016, 9.436, 6.444], [5.16, 8.785, 16.052], [8.147, 7.855, 5.953], [7.968, 3.675, 6.333], [6.979, 1.038, 6.626], [7.304, 10.127, 7.446], [3.054, 2.177, 12.567], [5.241, 5.777, 10.076], [7.268, 8.189, 17.71], [4.506, 4.257, 7.58], [0.11, 7.644, 7.565], [5.345, 5.358, 8.493], [1.94, 5.197, 15.227], [3.329, 9.028, 7.892], [9.567, 7.525, 5.185], [6.842, 2.643, 6.961], [8.17, 3.39, 10.96], [10.231, 0.494, 14.095], [2.883, 8.499, 11.397], [9.001, 1.512, 14.594], [4.096, 4.792, 10.667], [2.201, 8.104, 16.555], [6.541, 5.545, 10.988], [1.405, 4.598, 11.79], [0.523, 8.266, 12.617], [1.973, 0.983, 12.731], [10.433, 4.098, 24.839], [3.6, 9.854, 19.447], [5.377, 3.304, 18.999], [10.431, 10.789, 23.313], [5.182, 9.67, 23.026], [6.944, 5.768, 21.159], [5.137, 7.153, 20.741], [5.181, 6.948, 22.827], [5.182, 4.419, 23.017], [6.93, 4.099, 24.836], [1.678, 3.941, 19.616], [8.681, 9.674, 23.02], [5.278, 1.924, 20.644], [6.931, 5.537, 23.307], [10.434, 6.905, 24.778], [10.429, 1.655, 24.79], [10.344, 3.171, 21.051], [1.68, 9.669, 23.022], [10.345, 5.899, 21.214], [3.379, 5.847, 20.943], [1.681, 8.196, 24.41], [0.578, 10.297, 17.18], [3.618, 4.403, 19.122], [8.682, 4.424, 23.024], [10.411, 0.618, 21.174], [3.412, 0.608, 21.029], [9.548, 2.123, 16.005], [7.104, 9.708, 19.421], [5.189, 1.698, 22.829], [8.681, 6.951, 22.824], [3.428, 9.345, 24.84], [6.982, 0.507, 21.154], [8.95, 8.77, 19.318], [10.558, 8.467, 21.091], [6.945, 4.558, 19.492], [1.681, 2.95, 24.415], [8.836, 7.39, 20.82], [5.181, 8.198, 24.413], [3.606, 3.077, 20.808], [0.958, 6.454, 19.011], [10.434, 5.535, 23.307], [3.432, 6.902, 24.782], [1.686, 6.946, 22.824], [10.43, 9.346, 24.837], [3.431, 10.783, 23.312], [10.514, 10.02, 19.457], [6.931, 6.905, 24.781], [6.932, 9.347, 24.839], [8.682, 1.703, 22.829], [1.686, 2.258, 20.824], [1.683, 4.417, 23.02], [1.205, 1.329, 19.113], [3.433, 4.096, 24.837], [3.432, 5.535, 23.307], [8.681, 8.201, 24.409], [5.183, 2.951, 24.411], [3.434, 1.654, 24.782], [8.674, 1.98, 20.702], [1.678, 1.696, 22.832], [6.496, 7.236, 13.132], [3.191, 10.416, 17.455], [6.932, 10.789, 23.314], [10.324, 4.674, 19.588], [3.518, 8.397, 20.993], [1.772, 8.988, 19.305], [8.682, 2.951, 24.416], [6.928, 3.09, 20.968], [5.064, 8.476, 19.036], [6.936, 1.656, 24.789], [8.626, 6.166, 19.119], [5.28, 3.452, 15.963], [1.721, 7.378, 20.709], [8.623, 0.692, 19.127], [8.669, 3.509, 19.198], [2.805, 3.161, 17.422], [8.658, 8.822, 13.08], [3.957, 4.23, 14.838], [1.66, 2.043, 15.117], [4.224, 2.092, 13.657], [4.097, 8.254, 13.783], [8.862, 2.65, 13.407], [5.566, 0.979, 16.362], [0.173, 4.377, 17.493], [5.409, 0.522, 19.106], [4.56, 6.232, 15.343], [6.388, 1.355, 12.0], [5.202, 7.124, 17.126], [9.569, 6.981, 16.726], [5.302, 5.854, 19.176], [5.336, 4.786, 13.231], [0.935, 2.354, 17.115], [3.258, 5.848, 17.698], [2.113, 10.04, 14.982], [1.202, 6.222, 16.851]]}, "run_times": ["melt and quench of 2 cells with the learned potential PET-MAD, 64 runs (166 atoms): 2,533 to 7,048 s each on 4 vCPUs (AMD EPYC, Intel Xeon).", "r²SCAN relaxation, 128 runs (166 atoms): 292 to 1,799 s each on 16 vCPUs (AMD EPYC, Intel Xeon).", "HSE06 single point, 4 runs (166 atoms): 450 to 884 s each on 16 vCPUs (AMD EPYC, Intel Xeon)."]}